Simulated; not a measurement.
{"formula": "K2Au2P2Se6", "space_group": "C2/m", "property": "Seebeck coefficient against doping and temperature", "of": {"carriers": "holes"}, "method": {"name": "Boltzmann equation at a constant relaxation time, on HSE06's bands with spin–orbit coupling, as our own script fitted them to its levels and r²SCAN's", "program": "The DFT code and BoltzTraP2 26.3.1", "known_error": "In our only tests with gaps over 1 eV in r²SCAN, on three oxides and TiCoSb, whose gaps reach 2.2 eV, it fell short of all 14 measured coefficients, typically by a third."}, "notes": ["BoltzTraP2 interpolated the bands from 371 k-points that symmetry leaves distinct, and misses further points near the edges by about 1 meV.", "Each mass is that of one parabolic band with as many holes and the same conductivity or Seebeck coefficient.", "The values without an axis are for grains of all orientations side by side. In so low a symmetry the axes are the conductivity's principal ones, which are found anew at each doping and temperature.", "While one sign of carrier conducts, the coefficient depends on how the relaxation time changes with energy, and not on its length. The second set of values has scattering in proportion to the density of states, which in doped crystals missed measurements by more, nearly always falling short, and sometimes had the wrong sign.", "The highest power factor is sought among the dopings of 10¹⁷ to 10²¹ per cm³ that give the coefficient the carriers' own sign, and leave the Fermi level within 0.5 eV of the gap.", "Doping only moves the Fermi level in the static crystal's bands, which is crude at 10²¹ per cm³. Phonon drag and polarons are left out, and whether the crystal can be so doped or so heated isn't calculated.", "The remaining notes are on the crystal's structure and ground state.", "The gap in r²SCAN+rVV10 is typically 20 to 30% too narrow, by our tests."], "caution": "Some of these results are doubtful; see the notes after them.", "structure": {"cell": {"a": 12.111, "b": 7.197, "c": 8.119, "beta": 115.47}, "sites": [["K", "4i", 0.2, 0, 0.7439], ["Au", "4g", 0, 0.2392, 0], ["P", "4i", 0.4767, 0, 0.3498], ["Se", "4i", 0.2822, 0, 0.1941], ["Se", "8j", 0.0759, 0.2463, 0.3283]], "relaxed_in": "r²SCAN+rVV10", "starting_structure": "a calculated one from the Materials Project"}, "values": {"net_doping_per_cm3": [1e+18, 1e+19, 1e+20, 1e+21], "seebeck_coefficient_microvolt_per_K": {"300 K": [578, 380, 192, 42], "600 K": [656, 458, 262, 84], "900 K": [699, 501, 304, 119]}, "seebeck_coefficient_with_scattering_by_density_of_states_microvolt_per_K": {"300 K": [516, 321, 143, 36], "600 K": [613, 415, 223, 59], "900 K": [660, 462, 266, 81]}, "seebeck_coefficient_by_axis_microvolt_per_K": {"best conducting": {"300 K": [580, 383, 196, 45], "600 K": [661, 462, 266, 84], "900 K": [700, 502, 304, 114]}, "second": {"300 K": [562, 364, 174, 44], "600 K": [637, 438, 243, 94], "900 K": [700, 502, 308, 145]}, "third": {"300 K": [591, 394, 203, 26], "600 K": [662, 464, 266, 71], "900 K": [695, 496, 297, 106]}}, "conductivity_over_relaxation_time_1e18_per_ohm_m_s": {"300 K": [0.03, 0.3, 2.9, 22], "600 K": [0.026, 0.26, 2.5, 20], "900 K": [0.022, 0.22, 2.2, 18]}, "conductivity_over_relaxation_time_by_axis_1e18_per_ohm_m_s": {"best conducting": {"300 K": [0.056, 0.56, 5.5, 45], "600 K": [0.05, 0.5, 4.9, 41], "900 K": [0.044, 0.44, 4.3, 36]}, "second": {"300 K": [0.021, 0.21, 1.9, 11], "600 K": [0.015, 0.15, 1.5, 11], "900 K": [0.013, 0.13, 1.2, 10]}, "third": {"300 K": [0.013, 0.13, 1.4, 9.7], "600 K": [0.012, 0.12, 1.2, 9.2], "900 K": [0.011, 0.11, 1.1, 8.2]}}, "undoped_seebeck_coefficient_microvolt_per_K": {"900 K": -536}, "undoped_seebeck_coefficient_with_scattering_by_density_of_states_microvolt_per_K": {"900 K": -898}, "undoped_seebeck_coefficient_by_axis_microvolt_per_K": {"best conducting": {"900 K": -529}, "second": {"900 K": -671}, "third": {"900 K": -338}}, "undoped_conductivity_over_relaxation_time_1e18_per_ohm_m_s": {"900 K": 0.00021}, "undoped_conductivity_over_relaxation_time_by_axis_1e18_per_ohm_m_s": {"best conducting": {"900 K": 0.0004}, "second": {"900 K": 0.00014}, "third": {"900 K": 8.2e-05}}, "undoped_carriers_of_each_sign_per_cm3": {"900 K": 2200000000000000.0}, "fermi_level_below_the_valence_band_top_eV": {"300 K": [-0.11, -0.05, 0.02, 0.17], "600 K": [-0.27, -0.15, -0.03, 0.16], "900 K": [-0.46, -0.28, -0.1, 0.14]}, "conductivity_mass_in_electron_masses": {"300 K": [0.93, 0.94, 0.96, 1.3], "600 K": [1.1, 1.1, 1.1, 1.4], "900 K": [1.3, 1.3, 1.3, 1.5]}, "seebeck_mass_in_electron_masses": {"300 K": [1.9, 1.9, 1.9, 1.4], "600 K": [1.8, 1.8, 1.7, 1.5], "900 K": [1.6, 1.6, 1.6, 1.5]}, "highest_power_factor_over_relaxation_time_1e10_W_per_m_K2_s": {"300 K": 11, "600 K": 21, "900 K": 30}, "doping_at_that_power_factor_per_cm3": {"300 K": 2e+20, "600 K": 3e+20, "900 K": 5e+20}, "seebeck_coefficient_at_that_power_factor_microvolt_per_K": {"300 K": 152, "600 K": 171, "900 K": 177}, "gap_of_these_bands_eV": 1.74}, "ground_state": {"method": "r²SCAN+rVV10", "program": "dft", "energy_above_hull_meV_per_atom": 0, "magnetic_order": "none"}, "notes_on_the_results": {"notes": ["The bands are r²SCAN's, corrected by a fit to HSE06's own levels at 37 k-points. Near the edges the fit misses a point that is left out of it by about 3 meV, on average.", "The bands have a gap of 1.74 eV, against a gap of 1.25 eV in r²SCAN with spin–orbit coupling.", "Within 0.3 eV of their top, the valence bands have maxima at a point near k = (0.37, 0, −0.19) (2 valleys) and at Γ (one valley, 0.28 eV lower). Here k is in the reciprocal axes of the conventional cell. Valleys with a barrier of under 15 meV between them count as one.", "The undoped values hang on the gap, and the coefficient above all on the assumption that electrons and holes have the same relaxation time. At 900 K they hold only for a perfect crystal, since a real one's defects can outnumber so few carriers. At 900 K the coefficient can be tens of μV/K off, since the sums count no state over 18 kT from the Fermi level. At 300 and 600 K the gap is too wide for the sums to give them."]}, "run_times": {"this_property": ["r²SCAN single point, 2 runs (12 atoms): 13 s (30 k-points) and 25 s (135 k-points) on 4 vCPUs (AMD EPYC).", "r²SCAN single point with band energies (12 atoms, 30 k-points, bands at 70 k-points): 10 s on 16 vCPUs (AMD EPYC).", "r²SCAN single point with band energies, 2 runs (12 atoms, 30 k-points): 14 s (bands at 34 k-points) and 17 s (bands at 30 k-points) on 4 vCPUs (AMD EPYC).", "r²SCAN+SOC single point with band energies, 8 runs (12 atoms, 30 k-points): from 18 s (bands at 7 k-points) to 60 s (bands at 68 k-points) on 16 vCPUs, summing to 5.3 min.", "Gaussian-process model of a hybrid's correction to the bands, 3 runs: 1 to 2 s each on 4 vCPUs (AMD EPYC), summing to 4 s.", "HSE06+SOC single point with band energies, 3 runs (12 atoms, 16 k-points, light settings): from 1.7 min (bands at 9 k-points) to 1.9 min (bands at 12 k-points) on 32 vCPUs (Intel Xeon), summing to 5.4 min.", "BoltzTraP2, band interpolation and Boltzmann transport (12 atoms, 8 bands, 371 irreducible k-points): 4 s on 4 vCPUs (AMD EPYC).", "BoltzTraP2, band interpolation and search for valleys (12 atoms, 8 bands, 371 irreducible k-points): 3 s on 4 vCPUs (AMD EPYC).", "Together these used 4.4 vCPU-hours."]}}